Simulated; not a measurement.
{"formula": "Sb4Te3", "space_group": "R-3m", "property": "Seebeck coefficient against doping and temperature", "of": {"carriers": "electrons"}, "method": {"name": "Boltzmann equation at a constant relaxation time, on HSE06's bands with spin–orbit coupling, as our own script fitted them to its levels and r²SCAN's", "program": "The DFT code and BoltzTraP2 26.3.1", "known_error": "In our tests on five undoped semimetals at 300 K, it had the wrong sign in two, and missed the measured coefficients by 8 to 79 μV/K, while it gave another, Fe₂VAl, a false gap of about 1 eV. In later tests with the DFT code on ScAs and WSi₂, whose bands overlap by over 1 eV, it had the right signs, and missed their small coefficients by up to 7 μV/K. In our tests on 16 doped crystals with gaps under 1 eV in r²SCAN, it missed 66 measured coefficients by 20 μV/K in the median, and nine in ten by under 70."}, "notes": ["BoltzTraP2 interpolated the bands from 650 k-points that symmetry leaves distinct, and misses further points near the edges by about 8 meV.", "The undoped values hang on the gap, and the coefficient above all on the assumption that electrons and holes have the same relaxation time.", "Each mass is that of one parabolic band with as many electrons and the same conductivity or Seebeck coefficient. Those are of the electrons alone, and count the undoped crystal's own among them.", "The values without an axis are for grains of all orientations side by side.", "While one sign of carrier conducts, the coefficient depends on how the relaxation time changes with energy, and not on its length. The second set of values has scattering in proportion to the density of states, which in doped crystals missed measurements by more, nearly always falling short, and sometimes had the wrong sign.", "The highest power factor is sought among the dopings of 10¹⁷ to 10²¹ per cm³ that give the coefficient the carriers' own sign, and leave the Fermi level within 0.5 eV of the gap.", "Doping only moves the Fermi level in the static crystal's bands, which is crude at 10²¹ per cm³. Phonon drag and polarons are left out, and whether the crystal can be so doped or so heated isn't calculated.", "The remaining notes are on the crystal's structure and ground state.", "The ground state's two gaps alone don't show whether spin–orbit coupling has inverted the bands."], "caution": "Some of these results are doubtful; see the notes after them.", "structure": {"cell": {"a": 4.304, "c": 42.137}, "sites": [["Sb", "6c", 0, 0, 0.1485], ["Sb", "6c", 0, 0, 0.2868], ["Te", "3a", 0, 0, 0], ["Te", "6c", 0, 0, 0.4201]], "relaxed_in": "r²SCAN+rVV10", "starting_structure": "a calculated one from the Materials Cloud three-dimensional crystals database, as copied in the data set Massive Atomic Diversity"}, "values": {"net_doping_per_cm3": [1e+18, 1e+19, 1e+20, 1e+21], "seebeck_coefficient_microvolt_per_K": {"300 K": [10, -328, -177, -39], "600 K": [43, -31, -221, -80], "900 K": [6, -13, -157, -112]}, "seebeck_coefficient_with_scattering_by_density_of_states_microvolt_per_K": {"300 K": [228, -105, -110, -4], "600 K": [135, 134, -66, -30], "900 K": [88, 88, 42, -49]}, "seebeck_coefficient_by_axis_microvolt_per_K": {"a": {"300 K": [14, -324, -175, -39], "600 K": [48, -25, -218, -77], "900 K": [11, -8, -151, -108]}, "c": {"300 K": [-11, -348, -188, -41], "600 K": [21, -60, -234, -88], "900 K": [-12, -33, -180, -125]}}, "conductivity_over_relaxation_time_1e18_per_ohm_m_s": {"300 K": [0.57, 1.5, 15, 120], "600 K": [5.8, 5.5, 14, 110], "900 K": [14, 14, 18, 100]}, "conductivity_over_relaxation_time_by_axis_1e18_per_ohm_m_s": {"a": {"300 K": [0.71, 1.9, 18, 140], "600 K": [7.2, 6.8, 17, 130], "900 K": [17, 17, 21, 120]}, "c": {"300 K": [0.3, 0.81, 8.5, 77], "600 K": [3.1, 3.0, 8.4, 73], "900 K": [8.2, 8.2, 11, 69]}}, "undoped_seebeck_coefficient_microvolt_per_K": {"300 K": 145, "600 K": 51, "900 K": 8}, "undoped_seebeck_coefficient_with_scattering_by_density_of_states_microvolt_per_K": {"300 K": 243, "600 K": 135, "900 K": 88}, "undoped_seebeck_coefficient_by_axis_microvolt_per_K": {"a": {"300 K": 148, "600 K": 55, "900 K": 13}, "c": {"300 K": 130, "600 K": 29, "900 K": -10}}, "undoped_conductivity_over_relaxation_time_1e18_per_ohm_m_s": {"300 K": 0.67, "600 K": 5.9, "900 K": 14}, "undoped_conductivity_over_relaxation_time_by_axis_1e18_per_ohm_m_s": {"a": {"300 K": 0.83, "600 K": 7.2, "900 K": 17}, "c": {"300 K": 0.34, "600 K": 3.1, "900 K": 8.2}}, "undoped_carriers_of_each_sign_per_cm3": {"300 K": 1.1e+18, "600 K": 1.3e+19, "900 K": 4.3e+19}, "fermi_level_above_the_conduction_band_bottom_eV": {"300 K": [-0.06, -0.01, 0.06, 0.24], "600 K": [-0.1, -0.08, 0.02, 0.23], "900 K": [-0.12, -0.11, -0.03, 0.2]}, "conductivity_mass_in_electron_masses": {"300 K": [0.2, 0.19, 0.19, 0.24], "600 K": [0.21, 0.21, 0.21, 0.25], "900 K": [0.23, 0.23, 0.24, 0.28]}, "seebeck_mass_in_electron_masses": {"300 K": [1.6, 1.6, 1.7, 1.3], "600 K": [1.6, 1.6, 1.5, 1.4], "900 K": [1.5, 1.5, 1.5, 1.4]}, "highest_power_factor_over_relaxation_time_1e10_W_per_m_K2_s": {"300 K": 47, "600 K": 95, "900 K": 140}, "doping_at_that_power_factor_per_cm3": {"300 K": 1e+20, "600 K": 3e+20, "900 K": 6e+20}, "seebeck_coefficient_at_that_power_factor_microvolt_per_K": {"300 K": -155, "600 K": -153, "900 K": -143}, "gap_of_these_bands_eV": 0.11}, "ground_state": {"method": "r²SCAN+rVV10", "program": "dft", "energy_above_hull_meV_per_atom": 6, "magnetic_order": "none"}, "notes_on_the_results": {"notes": ["The bands are r²SCAN's, corrected by a fit to HSE06's own levels at 56 k-points. Near the edges the fit misses a point that is left out of it by about 11 meV, on average.", "The bands have a gap of 0.11 eV, against a gap of 0.06 eV in r²SCAN with spin–orbit coupling. A narrow gap or an overlap can change much with the method, and these results with it. HSE06 was made self-consistent on a thin k-mesh, which can widen a narrow gap by about 0.05 eV.", "Within 0.3 eV of their bottom, the conduction bands have minima at Γ (one valley), at a point near k = (0.05, 0.05, 1.5) (6 valleys, 0.04 eV higher), at a point near k = (0.13, 0, 0.37) (6 valleys, 0.04 eV higher), at the zone-boundary point k = (0, 0.5, 1) (3 valleys, 0.04 eV higher) and further off at other points. Here k is in the reciprocal axes of the conventional cell. Near the conduction band's bottom the fit misses one of HSE06's own levels by 42 meV, so a valley there may be only the fit's, and the electrons' masses and coefficients may be well off. Valleys with a barrier of under 15 meV between them count as one.", "If the real crystal has a gap, even HSE06 may leave it too narrow or closed, since the structure was relaxed without one, which can move the bonds that set it.", "The undoped crystal's own electrons and holes change the coefficient by 10 μV/K or more up to 10¹⁹ per cm³ at 300 K, up to 10²⁰ at 600 K and up to 10²⁰ at 900 K, and the second set's often at heavier doping and lower temperature too. Those values, of which some even have their sign reversed, hang on the gap, and on giving electrons and holes the same relaxation time.", "The remaining notes are on the crystal's structure and ground state.", "The ground state's bands, in r²SCAN+rVV10, touch or overlap only slightly, and that functional can close a real gap."]}, "run_times": {"this_property": ["r²SCAN single point, 2 runs (7 atoms): 5 s (49 k-points) and 9 s (196 k-points) on 4 vCPUs.", "r²SCAN single point with band energies, 4 runs (7 atoms, 98 k-points): from 12 s (bands at 50 k-points) to 18 s (bands at 89 k-points) on 4 vCPUs (Intel Xeon), summing to 55 s.", "r²SCAN single point with band energies (7 atoms, 98 k-points, bands at 341 k-points): 10 s on 16 vCPUs (AMD EPYC).", "r²SCAN+SOC single point with band energies, 11 runs (7 atoms, 100 k-points): from 7 s (bands at 24 k-points) to 22 s (bands at 88 k-points) on 16 vCPUs (AMD EPYC), summing to 3.0 min.", "r²SCAN+SOC single point with band energies (7 atoms, 100 k-points, bands at 4 k-points): 29 s on 4 vCPUs (Intel Xeon).", "Gaussian-process model of a hybrid's correction to the bands, 4 runs: 2 to 3 s each on 4 vCPUs (AMD EPYC), summing to 9 s.", "HSE06+SOC single point with band energies, 3 runs (7 atoms, 16 k-points, light settings): from 96 s (bands at 20 k-points) to 3.5 min (bands at 16 k-points) on 16 vCPUs, summing to 6.9 min.", "BoltzTraP2, band interpolation and Boltzmann transport (7 atoms, 8 bands, 650 irreducible k-points): 16 s on 4 vCPUs (AMD EPYC).", "BoltzTraP2, band interpolation and search for valleys (7 atoms, 8 bands, 650 irreducible k-points): 14 s on 4 vCPUs (AMD EPYC).", "Together these used 2.8 vCPU-hours."]}}